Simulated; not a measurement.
{"formula": "IrP2", "space_group": "P2_1/c", "property": "point defect", "of": {"defect": "Si on P's site", "site": ["P", "4e", 0.3422, 0.6183, 0.1298]}, "method": {"name": "DD-RSH-CAM supercell at one k-point, with the atoms held where r²SCAN left them after a search in PBEsol, and corrected for its size", "program": "VASP 6.6.1, with our DFT code for the band gap and the permittivities, and pydefect 0.10.1 for the correction", "known_error": "Four deep acceptors' levels were 0.4 to 1.2 eV deeper than measured."}, "notes": ["Charges from +1 to −1 were calculated, in a supercell of 72 atoms whose images lie 11.0 Å apart. There, at one mean-value k-point, away from Γ, VASP relaxed nine defect structures with PBEsol, and then, with r²SCAN, the best at each charge that the defect held. A relaxation stops, often at its first step in the second functional, once it is predicted to gain under 4 meV more in the first or 8 meV in the second, and that gain is counted. One that runs out of steps may have up to 50 meV left. The size correction (after Kumagai and Oba) uses a static permittivity of 20 to 22 by axis. Of two sites it is on the one that is lowest at a charge of −1, by 0.01 eV in PBEsol. Its other charges were started only there, and on another site its levels may differ.", "This method can miss carriers that trap themselves on low-spin Co in its oxides, so it may miss one on Ir here, and a shallow level may in truth be deep.", "Only the nearest neighbours are listed, so longer bonds may be left out.", "A shallow level's depth isn't the hybrid's own, since the model takes its mass and permittivity from the study in r²SCAN."], "caution": "Some of these results are doubtful; see the notes after them.", "values": {"host_band_gap_eV": 0.94, "stable_charges": [0, -1], "transition_levels": [{"charges": "0/-1", "above_valence_band_eV": 0.02, "below_conduction_band_eV": 0.92, "kind": "shallow acceptor"}]}, "structure": {"cell": {"a": 5.771, "b": 5.806, "c": 5.87, "beta": 111.32}, "sites": [["Ir", "4e", 0.2278, 0.0011, 0.2085], ["P", "4e", 0.1654, 0.1235, 0.8119], ["P", "4e", 0.3422, 0.6183, 0.1298]], "relaxed_in": "r²SCAN", "starting_structure": "a calculated one from the Materials Project"}, "ground_state": {"method": "r²SCAN", "program": "our DFT code", "energy_above_hull_meV_per_atom": 0, "magnetic_order": "none"}, "notes_on_the_results": {"notes": ["VASP then ran DD-RSH-CAM on two of the defect's structures and on the perfect cell, with the atoms held. Those are the states that were stable in r²SCAN or might become so, and the hybrid hasn't tested any other charge. The valence-band top is the perfect cell's highest level, moved by r²SCAN's step from its k-point to the true top, and the gap of 0.9 eV is DD-RSH-CAM's by our DFT code. These values leave out spin–orbit coupling, which hardly changes the ground state's gap. DD-RSH-CAM's share of exact exchange falls from 100% at short range to 7% at long range, which is the inverse of the crystal's electronic permittivity, and is half way between at 0.3 Å. Where a band edge is made of d levels whose shell isn't full, DD-RSH-CAM's gap can be far too wide: by 1 to 3 eV in the monoxides from MnO to NiO (Liu et al., 2020, J. Phys.: Condens. Matter 32, 015502). In our tests it is 0.7 eV too wide in TiO₂, whose shell is empty, and in LiCoO₂, whose cobalt has no moment, it is 6.5 eV where HSE06 gives 4.2.", "As the Fermi level rises through the gap, the defect's charge goes from 0 to −1. (0/−1) is shallow: no deeper state of its hole was found, and a hydrogen-like model with a calculated band mass of 0.47 free-electron masses binds it by roughly 0.016 eV. No positive state was found to be stable in the gap.", "Counting from the valence-band top, the study from r²SCAN's energies, in HSE06's gap of 1.2 eV, has (0/−1) shallow, about 0.016 eV from the valence-band top by a hydrogen-like model.", "At a charge of −1, it has 1 P at 2.26 Å and 3 Ir at 2.43 to 2.46 Å, where P had 1 P at 2.22 Å and 3 Ir at 2.41 Å.", "In DD-RSH-CAM some of the charge is in a band at a charge of 0, so that state is left out.", "These further numbers aren't settled. A state at a charge of 0 isn't counted, since some of the charge is in a band. If it is counted, then by DD-RSH-CAM's own states, at 0 and −1, (0/−1) lies 0.14 eV above the valence-band top. The energy of so spread a hole depends on the cell. At its one k-point, the perfect crystal's highest filled level lies 0.18 eV below the valence-band top, and the hole gains up to 0.12 eV by exchange with itself.", "The remaining notes are on the crystal's structure and ground state.", "At its size, the gap in r²SCAN is typically 20 to 40% too narrow, by our tests, and can be under half the real one."]}, "run_times": {"this_property": ["Our DFT code, r²SCAN DFPT permittivity and Born charges with their ground state (12 atoms, 80 k-points, further k-points of its own for the field's response): 23 s on 16 vCPUs (AMD EPYC).", "Our DFT code, RPA@r²SCAN dielectric matrix at one q-point with its ground state (12 atoms, 4 k-points, 764 empty bands, 150 eV screening cutoff): 15 s on 16 vCPUs (AMD EPYC).", "Our DFT code, DD-RSH-CAM single point (12 atoms, 80 k-points): 62 s on 16 vCPUs (AMD EPYC).", "Our DFT code, DD-RSH-CAM's screened stand-in single point with band energies (12 atoms, 80 k-points, bands at 5 k-points): 2.0 min on 16 vCPUs (AMD EPYC).", "Our DFT code, r²SCAN single point (12 atoms, 48 k-points): 7 s on 4 vCPUs (AMD EPYC).", "Our DFT code, HSE06 single point with band energies (12 atoms, 80 k-points, bands at 5 k-points): 1.7 min on 16 vCPUs (AMD EPYC).", "Our DFT code, r²SCAN single point with band energies (12 atoms, 96 k-points, bands at 4 k-points): 13 s on 4 vCPUs (AMD EPYC).", "Our DFT code, r²SCAN DFPT Γ-point phonons, permittivity and Born charges with their ground state (12 atoms, 80 k-points, further k-points of its own for the field's response): 34 s on 16 vCPUs (AMD EPYC).", "pydefect, finite-size charge corrections, 9 runs: 2 to 3 s each on 4 vCPUs (AMD EPYC), summing to 19 s.", "Its runs, timed or not, include those on the perfect crystal, and the semilocal search for the defect's structures."]}}